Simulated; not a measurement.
{"formula": "Sb", "space_group": "Im-3m", "property": "optical response and colour of a metal", "method": {"name": "r²SCAN+rVV10", "program": "dft", "known_error": "In our tests on 21 metals, its reflectance near 633 nm missed the measured one by 4 percentage points in the median, but by 19 to 28 in copper, TiN and AuAl₂, and in an earlier test by 38 in VN."}, "notes": ["The spectrum is that of independent particles, without local fields or spin–orbit coupling. The free electrons' damping isn't calculated, but taken as 0.1 eV. The transitions between bands are smeared by 0.1 eV, and their lifetimes, which would smooth peaks and dips, are left out.", "A reflectance is a flat surface's at normal incidence, and the colour is that of its mirror reflection in daylight. They and ε are means over polarisations. The film is free-standing and has that mean ε, and the sunlight is AM1.5G. The sphere is far smaller than the wavelength, and a value for a range is a mean over photon energy.", "The lowest plasmon is taken as the first energy at which ε₁ rises through zero with an ε₂ under 2, or under 5 if that zero is sharp. The strongest peak of energy loss can lie far higher. Over 8 eV ε₁ often grazes zero, so the plasmon can be many eV wide, and another zero could have counted. Its energy hasn't been tested against measurement."], "caution": "The crystal's structure or ground state is in some doubt; see the notes after the results.", "values": {"unscreened_plasma_energy_of_free_electrons_eV": 11.67, "lowest_plasmon_eV": 16.0, "interband_onset_eV": null, "reflectance_percent": {"450 nm": 86, "550 nm": 84, "633 nm": 85, "650 nm": 85}, "permittivity_at_633_nm": {"ε1": -43, "ε2": 30}, "interband_ε2": {"0.5 eV": 13, "0.75 eV": 16, "1 eV": 19, "1.25 eV": 25, "1.5 eV": 38, "2 eV": 26, "3 eV": 7.8, "5 eV": 4.0}, "plasmonic_quality_−ε1/ε2_at_633_nm": 1.4, "colour_CIELAB": {"L*": 94, "a*": 1, "b*": -1, "C*": 1}, "sunlight_absorbed_by_an_opaque_piece_percent": 13, "daylight_through_a_10_nm_film_percent": 9, "absorption_of_a_small_sphere_in_water_um2_per_um3": {"400 to 700 nm": 4.2, "700 to 1350 nm": 1.5}, "mean_interband_ε2_from_800_to_2500_nm": 22}, "structure": {"cell": {"a": 3.757}, "sites": [["Sb", "2a", 0, 0, 0]], "relaxed_in": "r²SCAN+rVV10", "starting_structure": "a calculated one from the Materials Project"}, "ground_state": {"method": "r²SCAN+rVV10", "program": "dft", "energy_above_hull_meV_per_atom": 319, "magnetic_order": "none"}, "notes_on_the_results": {"notes": ["With the transitions between bands, the lowest plasmon lies at 16.00 eV, where the mean ε₁ rises through zero and ε₂, with the free electrons' part, is 0.23.", "Up to 8 eV, the mean ε₂ of the transitions between bands has local peaks of 42 at 1.6 eV, 4.2 at 4.9 eV and 3.8 at 5.7 eV. It is already over 1 at 0.3 eV, the lowest energy that is looked at, so no onset is given. A clear window, in which it stays under 1 just above the plasmon, is looked for only where the plasmon lies under 5 eV.", "Between 0.5 and 5 eV, a small sphere of it in water absorbs with its most prominent peak at 4.76 eV, where its cross-section for each volume is 97 μm² per μm³ and ε is −6.0 + 3.5i. The sphere's plasmon needs ε₁ near −3.5 and a small ε₂.", "The remaining notes are on the crystal's structure and ground state.", "Another structure of this formula, a measured one (COD 9009655) in space group R-3m, whose strongest bonds, judged by their lengths, form layers, lies 319 meV per atom below the crystal."]}, "run_times": {"this_property": ["r²SCAN+rVV10 single point with independent-particle optics (1 atom, 13×13×13 k-mesh, 9 empty bands): 10 s on 4 vCPUs (AMD EPYC)."]}}